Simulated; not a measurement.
{"formula": "KPbHF6", "space_group": "P1", "property": "relaxed structure and formation energy", "method": {"name": "r²SCAN", "program": "dft", "known_error": "On oxides and halides in our tests, it missed measured formation enthalpies by 0.07 eV per atom and volumes by 1% on average. Its competing phases and elements may have used any of our builds. Put on one zero, their energies agreed within 0.13 meV per atom in nine of ten, but about one magnetic run in fifty ended in another state."}, "notes": ["DFT took every step of the relaxation. No distortion of lower symmetry was looked for, except any that an order of spins or orbitals brings, so the crystal may be unstable against one.", "The values with spin–orbit coupling rest on a further run, with no atom moved. All the others leave it out. In our tests on four compounds of Pb, formation energies lay 0.12 eV per atom below measured enthalpies on average without the coupling, and 0.03 below with it.", "The hull is built from a list of measured and predicted phases of these elements, in the same method. Most of those were relaxed by a learned potential and then loosely by DFT, which in a few left the potential's cell as it was.", "Without spin–orbit coupling, which lowers free atoms of Tl, Pb, Bi and Po, the cohesive energy is too high.", "A label such as F1 counts that element's sites, in the structure's order.", "The formation energy is relative to bcc K, fcc Pb, H₂ molecules and F₂ molecules.", "Our list of phases has no other structure of this formula, so none was compared.", "The gap of a halide in r²SCAN is typically 25 to 35% too narrow, by our tests."], "caution": "Some of these results are doubtful; see the notes after them.", "values": {"formation_energy_eV_per_atom": -2.224, "energy_above_hull_meV_per_atom": 47, "cohesive_energy_eV_per_atom": 3.48, "band_gap_eV": 3.87, "gap_is_direct": false, "least_direct_gap_eV": 3.94, "density_g_per_cm3": 4.39, "volume_Å3_per_atom": 15.19, "magnetic_order": "none", "formation_energy_with_spin_orbit_eV_per_atom": -2.193, "band_gap_with_spin_orbit_eV": 3.9, "least_direct_gap_with_spin_orbit_eV": 3.96, "dimensions_of_bonding": 3, "is_polar": true, "nearest_neighbours_Å": {"H–F": 1.03, "Pb–F": 2.01, "K–F": 2.68}, "neighbours": {"K": "9 F at 2.68 to 3.13 Å", "Pb": "6 F at 2.01 to 2.32 Å [PbF₆ octahedron, uneven bonds, angles 79 to 107°]", "H": "2 F at 1.03 and 1.29 Å (178° apart)", "F1": "1 H at 1.29 Å, 1 Pb at 2.13 Å and 1 K at 2.86 Å", "F2, F3 and F5": "1 Pb at 2.03 to 2.06 Å and 2 K at 2.69 to 3.13 Å", "F4": "1 H at 1.03 Å, 1 Pb at 2.32 Å and 1 K at 2.81 Å", "F6": "1 Pb at 2.01 Å and 1 K at 2.68 Å"}, "shortest_distances_of_other_pairs_Å": {"K–Pb": 3.65}, "lowest_mixture_of_other_formulas": [{"formula": "KPbF5", "space_group": "P-1", "share_of_atoms": 0.583, "formation_energy_eV_per_atom": -2.449, "structure_is_by_analogy": true}, {"formula": "KH4F5", "space_group": "I4_1/a", "share_of_atoms": 0.278, "formation_energy_eV_per_atom": -2.003, "structure_is_from": "the Materials Project"}, {"formula": "PbF4", "space_group": "I4_1/amd", "share_of_atoms": 0.139, "formation_energy_eV_per_atom": -2.059, "structure_is_from": "OQMD"}], "energy_above_that_mixture_meV_per_atom": 47, "lower_form_from_a_second_start": {"space_group": "P1", "cell": {"a": 4.397, "b": 5.839, "c": 5.821, "alpha": 86.03, "beta": 66.73, "gamma": 87.93}, "sites": [["K", "1a", 0, 0, 0], ["Pb", "1a", 0.667, 0.4827, 0.6332], ["H", "1a", 0.2981, 0.6947, 0.3568], ["F", "1a", 0.0727, 0.6354, 0.3089], ["F", "1a", 0.1334, 0.4292, 0.712], ["F", "1a", 0.4919, 0.7541, 0.4044], ["F", "1a", 0.7535, 0.2181, 0.4123], ["F", "1a", 0.6029, 0.7638, 0.8328], ["F", "1a", 0.5207, 0.258, 0.9446]]}}, "structure": {"cell": {"a": 4.787, "b": 5.369, "c": 5.934, "alpha": 86.16, "beta": 64.89, "gamma": 81.86}, "sites": [["K", "1a", 0, 0, 0], ["Pb", "1a", 0.6523, 0.5582, 0.6028], ["H", "1a", 0.3638, 0.4888, 0.2945], ["F", "1a", 0.0984, 0.6043, 0.315], ["F", "1a", 0.2034, 0.4771, 0.8009], ["F", "1a", 0.5086, 0.879, 0.4608], ["F", "1a", 0.5737, 0.3972, 0.2845], ["F", "1a", 0.6096, 0.7608, 0.8988], ["F", "1a", 0.8374, 0.2066, 0.642]], "relaxed_in": "r²SCAN", "before_relaxation": {"source": "a calculated one from the Alexandria database", "space_group": "P1", "cell": {"a": 4.876, "b": 5.656, "c": 5.663, "alpha": 87.68, "beta": 67.67, "gamma": 81.85}, "sites": [["K", "1a", 0, 0, 0], ["Pb", "1a", 0.6296, 0.5304, 0.5997], ["H", "1a", 0.3009, 0.4845, 0.2905], ["F", "1a", 0.0567, 0.61, 0.3177], ["F", "1a", 0.2269, 0.4183, 0.8294], ["F", "1a", 0.446, 0.8449, 0.489], ["F", "1a", 0.511, 0.3826, 0.2771], ["F", "1a", 0.6397, 0.7365, 0.8924], ["F", "1a", 0.8616, 0.197, 0.5874]]}}, "notes_on_the_results": {"notes": ["Started from a learned potential's guess instead, DFT relaxes the crystal into another form, with space group P1 and 15.21 Å³ per atom, which is 25 meV per atom lower, and which the energy above the hull doesn't count.", "Neighbours in that form: K has 8 F at 2.61 to 2.86 Å. Pb has 7 F at 2.01 to 2.30 Å [distorted PbF₇ pentagonal bipyramid]. H has 2 F at 1.07 and 1.20 Å (177° apart). F1 has 1 H at 1.20 Å, 1 Pb at 2.18 Å and 1 K at 2.78 Å. F2 has 2 Pb at 2.23 and 2.28 Å (154° apart) and 1 K at 2.86 Å. F3 has 1 H at 1.07 Å, 1 Pb at 2.30 Å and 1 K at 2.86 Å. F4 has 1 Pb at 2.01 Å and 1 K at 2.61 Å. F5 and F6 have 1 Pb at 2.02 to 2.06 Å and 2 K at 2.66 to 2.79 Å. The shortest K–Pb distance is 3.99 Å.", "The other values and the later notes are of the crystal, and not of that form.", "The PbF₄ in the mixture lies 20 meV per atom below a measured form, which is in space group I4/mmm (COD 1528583).", "No moments survive from a start with parallel spins.", "The band gap is indirect, from the zone-boundary point k = (0.5, 0.5, 0) to Γ. The least direct gap lies at Γ. Here k is in the reciprocal axes of the conventional cell."]}, "run_times": {"relaxation_and_ground_state": ["The learned potential PET-MAD, first guess at the structure, which DFT may not use (9 atoms): 17 s on 4 vCPUs (AMD EPYC).", "r²SCAN single point, 3 runs (9 atoms): from 10 s (48 k-points) to 22 s (72 k-points, spin-polarised) on 4 vCPUs (Intel Xeon), summing to 54 s.", "r²SCAN single point, 2 runs (9 atoms): 12 s (280 k-points) and 22 s (324 k-points) on 16 vCPUs (Intel Xeon).", "r²SCAN relaxation, 2 runs (9 atoms, 72 k-points): 10 s (6 steps) and 22 s (9 steps) on 16 vCPUs (Intel Xeon).", "r²SCAN relaxation (9 atoms, 48 k-points, 8 steps): 22 s on 4 vCPUs (Intel Xeon).", "r²SCAN single point with band energies (9 atoms, 72 k-points, bands at 197 k-points): 15 s on 16 vCPUs (Intel Xeon).", "r²SCAN single point with band energies (9 atoms, 72 k-points, bands at 14 k-points): 15 s on 4 vCPUs (Intel Xeon).", "r²SCAN+SOC single point with band energies (9 atoms, 48 k-points, bands at 14 k-points): 14 s on 16 vCPUs (Intel Xeon).", "Together these used 33 vCPU-minutes."]}}